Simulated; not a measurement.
{"formula": "RhPb", "space_group": "P6/mmm", "property": "relaxed structure and ground state", "method": {"name": "SCAN", "program": "VASP 6.6.1", "in_general": "The crystal is relaxed with density functional theory in VASP, a plane-wave PAW code, using SCAN, a meta-GGA functional, with spin. DFT starts from a learned potential's guess (PET-MAD or PET-OMat) where that lies near the starting structure, and from the starting structure too where the guess goes far. A few collinear magnetic orders are tried wherever a moment survives, and the relaxation keeps the starting symmetry unless such an order lowers it. All this is at 0 K, for perfectly ordered crystals, without zero-point energy, spin–orbit coupling, a Hubbard U or long-range dispersion forces. VASP gives the energies, forces and stresses, and our own optimiser moves the atoms and the cell, with the stress corrected for the finite cutoff."}, "structure": {"cell": {"a": 5.678, "c": 4.452}, "sites": [["Rh", "3f", 0.5, 0, 0], ["Pb", "1a", 0, 0, 0], ["Pb", "2d", "1/3", "2/3", 0.5]], "relaxed_in": "SCAN", "starting_structure": "a measured one from the Crystallography Open Database", "before_relaxation": {"space_group": "P6/mmm", "cell": {"a": 5.678, "c": 4.428}, "sites": [["Rh", "3f", 0.5, 0, 0], ["Pb", "1a", 0, 0, 0], ["Pb", "2d", "1/3", "2/3", 0.5]]}}, "values": {"volume_Å3_per_atom": 20.72, "density_g_per_cm3": 12.43, "formation_energy_eV_per_atom": -0.077, "band_gap_eV": 0.0, "magnetic_order": "none"}, "measured": ["Measured at an unlisted temperature: a = 5.678 Å and c = 4.428 Å (Zeitschrift für Metallkunde 63, 751, 1972; COD 1537877). The relaxed volume is 0.5% larger."], "notes_on_the_results": {"notes": ["Relaxed RhPb: space group P6/mmm, 6 atoms in the primitive cell, 20.72 Å³ per atom, 12.43 g/cm³", "Neighbours: Rh has 6 Pb (4 at 2.76 and 2 at 2.84 Å) and 4 Rh at 2.84 Å. Pb1 has 6 Rh at 2.84 Å. Pb2 has 6 Rh at 2.76 Å and 3 Pb at 3.28 Å.", "Formation energy: −0.077 eV per atom, from fcc Rh (space group Fm-3m) and fcc Pb (space group Fm-3m).", "Magnetism: no moments. No lower state came from starting with parallel spins.", "Band gap (SCAN): none, so it is a metal. The density of states at the Fermi level, averaged over about 0.1 eV, is 0.32 per eV per atom."]}, "run_times": {"this_calculation": ["VASP, SCAN single point, 4 runs (6 atoms): from 1.7 min (4×4×4 k-mesh, spin-polarised, light settings) to 2.8 min (441 k-points) on 4 vCPUs (AMD EPYC), summing to 9.0 min.", "The learned potential PET-OMat, finite-difference Hessian to precondition DFT's relaxation, 2 runs (6 atoms): 8 s each on 4 vCPUs (AMD EPYC).", "VASP, SCAN relaxation (6 atoms, 189 k-points, 3 steps): 4.8 min on 4 vCPUs (AMD EPYC).", "VASP, SCAN relaxation (6 atoms, 441 k-points, 3 steps): 2.8 min on 16 vCPUs (AMD EPYC).", "VASP, SCAN single point with band energies (6 atoms, 441 k-points, bands at 106 k-points): 4.1 min on 16 vCPUs (AMD EPYC).", "Together these used 2.8 vCPU-hours."]}}